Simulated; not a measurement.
{"material": "amorphous SiO₂/largely crystalline HfO₂ with an oxide layer of 75% La and 25% Li", "family": "dipole layers between amorphous silica and largely crystalline hafnia", "design": {"dopant": "La", "codopant": "Li", "share": 25}, "added_cations_1e14_per_cm2": {"La": 5.44, "Li": 1.81}, "method": "Learned potentials made this structure. NEP89 quenched the two films, and PET-MAD relaxed them, and then, with every mass set to 25 u, melted the middle of the stack at 5000 K, held it at 3200 K for 4.5 ps, cooled it to 1400 K in 9 ps and then to 100 K, and relaxed it. r²SCAN at 500 eV (PAW, Γ point, dipole correction) then relaxed it for up to 12 steps, towards 0.12 eV/Å. Atoms tagged 0 stayed where the potentials put them, and those tagged 2 moved as one body. The undoped stacks' and crystalline oxides' values were calculated beforehand in the DFT code, with the same PAW files. A threshold shift is the vacuum step of a blank, which is the same stack with a layer of HfO₂, less this stack's.", "check_against_measurements": "This method missed its check: for six elements, differences between mean shifts were 0.32 V off, where 0.25 was allowed and predicting no change gives 0.44. That supports a large change's direction, and not its size. The other quantities are unchecked. No measured shift was compared for Li.", "limits": "There is no silicon channel, gate metal or fixed charge, and the layer was put at the interface by hand. The potentials have no explicit long-range electrostatics. PET-MAD's energies favour large dipoles more than r²SCAN's do, so it probably exaggerates differences between layers. The slab's free faces can set its gap. The melt's height is fixed by an assumed volume for each oxide, which the added thickness mostly repeats.", "note": "This is one small glass. Its step scatters from glass to glass by 0.6 to 1.2 V, depending on the layer, so only the mean of many is a prediction. A state's shares are as the DFT code divides it among the atoms, and another division would give other shares.", "zero_of_the_shifts": "The blank only adds HfO₂ to HfO₂, which should shift nothing, yet its vacuum step lies 0.26 ± 0.05 V from that of the stack with no layer, for an unknown cause. So the zero of these shifts is unsure by about that much, and those from the blank were mostly more negative than the measured ones.", "threshold_shift_of_all_cells_V": {"mean": -0.738, "standard_error": 0.068, "cells": 127, "mean_from_the_stack_with_no_layer": -0.471}, "r2SCAN": {"vacuum_step_hafnia_less_silica_eV": 0.15, "slab_gap_eV": 3.616, "highest_filled_state_shares": {"O": 0.95, "Si": 0.0, "Hf": 0.05, "La": 0.0, "Li": 0.0}, "lowest_empty_state_shares": {"O": 0.64, "Si": 0.25, "Hf": 0.02, "La": 0.08, "Li": 0.01}, "threshold_shift_V": -1.825, "largest_force_left_eV_per_angstrom": 0.145, "dopants": {"La": {"effective_coordination_number": 4.99, "oxygen_bond_angstrom": 2.416, "share_of_its_oxygens_on_Si": 0.56, "share_of_its_oxygens_on_Hf": 0.63}, "Li": {"effective_coordination_number": 3.04, "oxygen_bond_angstrom": 1.977, "share_of_its_oxygens_on_Si": 0.71, "share_of_its_oxygens_on_Hf": 0.43}}, "Si_O_Si_bridges": 40, "oxygens_on_one_Si": 16, "O_O_bonds": 0}, "structure_from_the_learned_potentials": {"cell_angstrom": [10.5, 10.5, 29.0], "elements": "O O O Si O O O Si Si Si O O O O Si O O O O O O O O O O Si Si O O O Si Si O Si O O Si O O O Si Si Si O Si O O Si O O O O O O O O Si O Si O O Si Si O Si O Si Si O Si O O O Hf O O Hf O O Hf O O O Hf O O Hf Hf Hf O O Hf Hf O O O Hf Hf O O O O O O O Hf O Hf Hf Hf O O O O O O O Hf O O Hf O O Hf O Hf O O O Hf Hf O Hf O O O O O O O O Hf Hf O O O La Li La O O O La La O O O La La O Li O", "tags": "100111011010110110000010100110101110001000001010011100100010110000110111221221111112122221112211212222122111121212221111221121111111212112222121111111111111111111", "positions_angstrom": [[8.256, 0.18, 12.076], [8.244, 7.063, 5.126], [1.873, 1.411, 6.946], [6.603, 3.141, 18.633], [2.631, 6.301, 14.333], [2.252, 6.005, 10.083], [1.326, 9.439, 7.215], [6.52, 5.312, 10.533], [10.215, 2.868, 9.573], [7.905, 9.722, 8.422], [3.697, 4.733, 18.003], [9.821, 8.393, 6.405], [7.076, 4.889, 11.964], [0.051, 0.16, 16.943], [4.308, 3.884, 6.335], [1.575, 8.816, 11.945], [4.132, 2.912, 10.907], [9.495, 9.501, 8.752], [7.973, 9.884, 5.211], [5.726, 4.216, 5.612], [7.394, 2.097, 5.479], [3.8, 10.243, 7.44], [5.294, 7.047, 13.427], [7.485, 3.846, 7.528], [7.487, 5.926, 9.36], [7.238, 3.66, 5.915], [0.405, 1.994, 6.695], [0.172, 0.716, 12.91], [5.931, 3.968, 9.793], [1.698, 5.361, 7.682], [5.355, 7.698, 11.969], [2.68, 9.256, 8.062], [2.418, 4.482, 12.276], [2.8, 9.5, 11.21], [3.116, 0.558, 11.719], [7.784, 0.582, 7.541], [1.443, 4.853, 6.151], [3.001, 4.612, 5.64], [4.397, 2.159, 13.314], [8.394, 4.509, 5.137], [8.338, 4.94, 8.386], [3.43, 1.327, 7.335], [1.965, 6.646, 8.621], [0.536, 7.417, 8.678], [6.931, 10.147, 11.336], [4.382, 4.26, 7.939], [9.23, 4.139, 9.458], [0.031, 8.687, 7.807], [7.431, 8.528, 7.383], [2.48, 9.643, 9.62], [4.161, 8.67, 11.478], [6.686, 8.674, 11.974], [0.649, 3.451, 6.058], [0.347, 5.81, 5.348], [5.752, 0.737, 11.49], [4.195, 2.248, 6.248], [9.213, 5.822, 5.663], [9.158, 5.789, 7.29], [4.417, 1.57, 11.809], [9.852, 1.128, 5.815], [0.087, 5.625, 11.686], [1.431, 4.959, 11.082], [8.248, 0.815, 5.987], [3.086, 7.684, 8.002], [8.273, 8.459, 5.968], [10.147, 2.132, 8.09], [1.325, 5.488, 14.857], [4.541, 3.292, 9.306], [3.798, 1.894, 8.807], [9.359, 1.387, 12.27], [5.385, 6.467, 10.866], [7.069, 9.877, 9.754], [9.145, 1.073, 21.598], [5.221, 9.909, 22.299], [7.14, 7.0, 20.888], [3.947, 2.767, 23.496], [5.42, 6.23, 21.986], [6.562, 4.766, 18.449], [9.84, 5.693, 20.083], [2.982, 5.306, 19.77], [2.214, 1.219, 15.15], [1.709, 6.898, 20.068], [3.201, 9.23, 15.376], [2.84, 7.792, 23.242], [0.004, 8.826, 14.529], [1.053, 4.443, 21.803], [5.314, 2.697, 21.956], [7.774, 1.03, 23.134], [0.383, 6.439, 21.786], [5.478, 2.464, 19.656], [5.144, 9.655, 20.15], [4.278, 0.745, 19.179], [2.6, 4.446, 23.105], [3.401, 9.747, 23.691], [8.957, 3.763, 21.263], [9.426, 7.981, 21.032], [10.482, 2.641, 22.063], [0.965, 1.15, 18.475], [6.02, 8.178, 22.788], [6.869, 6.017, 23.483], [3.807, 4.35, 21.46], [6.335, 4.415, 21.579], [1.407, 4.432, 18.869], [8.734, 9.551, 23.096], [1.146, 8.388, 22.333], [9.857, 7.052, 16.39], [0.216, 2.831, 17.381], [5.127, 7.988, 19.093], [8.458, 6.885, 19.299], [7.996, 7.652, 22.657], [7.407, 0.968, 15.605], [9.143, 2.7, 23.615], [1.56, 5.786, 16.491], [1.47, 2.776, 23.668], [1.571, 6.201, 23.547], [1.124, 0.784, 22.127], [4.815, 6.237, 19.905], [1.374, 8.46, 18.799], [8.976, 2.681, 13.177], [8.209, 7.925, 15.843], [10.232, 9.88, 21.534], [3.874, 7.82, 21.584], [0.186, 10.007, 19.606], [5.364, 4.75, 16.742], [6.158, 0.087, 23.874], [2.099, 3.743, 17.018], [3.356, 7.809, 18.133], [0.347, 2.313, 19.976], [9.773, 8.047, 18.258], [3.174, 7.41, 16.078], [9.85, 3.894, 19.144], [9.134, 5.573, 17.585], [7.907, 4.343, 22.981], [5.039, 6.707, 16.285], [6.438, 0.968, 21.569], [2.501, 10.206, 18.909], [1.086, 3.542, 10.196], [6.668, 2.782, 23.464], [9.299, 6.076, 22.993], [3.824, 0.97, 21.62], [4.026, 6.058, 23.505], [1.254, 9.959, 15.471], [2.7, 1.166, 23.267], [2.854, 1.99, 17.969], [3.87, 3.727, 15.676], [1.242, 8.235, 16.761], [4.582, 1.303, 15.707], [8.88, 4.397, 12.099], [1.737, 2.345, 13.226], [8.167, 2.704, 18.619], [5.219, 0.037, 17.647], [6.954, 8.045, 18.355], [10.231, 7.858, 12.59], [7.976, 9.871, 17.09], [1.224, 3.881, 14.942], [10.368, 6.136, 14.536], [9.647, 1.869, 10.708], [4.765, 4.769, 13.337], [8.288, 2.963, 15.554], [6.001, 2.735, 17.137], [6.488, 7.166, 15.049], [6.531, 4.516, 15.074]]}, "structure_after_r2SCAN": {"cell_angstrom": [10.5, 10.5, 29.0], "elements": "O O O Si O O O Si Si Si O O O O Si O O O O O O O O O O Si Si O O O Si Si O Si O O Si O O O Si Si Si O Si O O Si O O O O O O O O Si O Si O O Si Si O Si O Si Si O Si O O O Hf O O Hf O O Hf O O O Hf O O Hf Hf Hf O O Hf Hf O O O Hf Hf O O O O O O O Hf O Hf Hf Hf O O O O O O O Hf O O Hf O O Hf O Hf O O O Hf Hf O Hf O O O O O O O O Hf Hf O O O La Li La O O O La La O O O La La O Li O", "tags": "100111011010110110000010100110101110001000001010011100100010110000110111221221111112122221112211212222122111121212221111221121111111212112222121111111111111111111", "positions_angstrom": [[8.036, 0.213, 11.95], [8.244, 7.063, 5.126], [1.873, 1.411, 6.946], [5.712, 3.301, 18.333], [1.345, 6.692, 13.812], [2.211, 6.021, 10.086], [1.326, 9.439, 7.215], [6.449, 5.469, 10.436], [10.186, 2.853, 9.595], [7.905, 9.722, 8.422], [2.803, 4.789, 17.631], [9.821, 8.393, 6.405], [7.0, 5.19, 11.894], [-0.834, 0.296, 16.48], [4.308, 3.884, 6.335], [1.172, 9.1, 11.813], [4.051, 2.961, 10.869], [9.495, 9.501, 8.752], [7.973, 9.884, 5.211], [5.726, 4.216, 5.612], [7.394, 2.097, 5.479], [3.8, 10.243, 7.44], [4.787, 6.99, 13.194], [7.485, 3.846, 7.528], [7.478, 5.985, 9.28], [7.238, 3.66, 5.915], [0.405, 1.994, 6.695], [-0.279, 0.868, 13.23], [5.878, 4.045, 9.83], [1.698, 5.361, 7.682], [5.026, 7.724, 11.808], [2.68, 9.256, 8.062], [2.367, 4.502, 12.199], [2.504, 9.589, 11.143], [2.884, 0.633, 11.618], [7.784, 0.582, 7.541], [1.443, 4.853, 6.151], [3.001, 4.612, 5.64], [4.208, 2.105, 13.214], [8.394, 4.509, 5.137], [8.338, 4.94, 8.386], [3.43, 1.327, 7.335], [1.965, 6.646, 8.621], [0.536, 7.417, 8.678], [6.714, 10.142, 11.258], [4.382, 4.26, 7.939], [9.178, 4.1, 9.452], [0.031, 8.687, 7.807], [7.431, 8.528, 7.383], [2.322, 9.732, 9.543], [3.806, 8.671, 11.36], [6.325, 8.733, 11.94], [0.649, 3.451, 6.058], [0.347, 5.81, 5.348], [5.535, 0.744, 11.269], [4.195, 2.248, 6.248], [9.213, 5.822, 5.663], [9.158, 5.789, 7.29], [4.228, 1.557, 11.706], [9.852, 1.128, 5.815], [-0.027, 5.464, 11.586], [1.373, 4.929, 11.011], [8.248, 0.815, 5.987], [3.086, 7.684, 8.002], [8.273, 8.459, 5.968], [10.147, 2.132, 8.09], [0.375, 5.553, 14.451], [4.523, 3.312, 9.301], [3.798, 1.894, 8.807], [9.018, 1.47, 12.315], [5.257, 6.594, 10.622], [7.001, 9.794, 9.71], [8.118, 1.205, 21.174], [4.195, 10.041, 21.875], [6.171, 7.029, 20.511], [2.921, 2.899, 23.072], [4.394, 6.362, 21.562], [5.717, 4.942, 18.174], [8.868, 5.828, 19.652], [2.035, 5.493, 19.336], [1.57, 1.45, 15.126], [0.69, 7.027, 19.645], [2.216, 9.359, 14.897], [1.814, 7.924, 22.819], [-0.876, 8.802, 14.118], [0.026, 4.575, 21.379], [4.288, 2.829, 21.532], [6.748, 1.162, 22.71], [-0.643, 6.571, 21.362], [4.548, 2.593, 19.283], [4.156, 9.729, 19.788], [3.232, 0.862, 18.932], [1.574, 4.578, 22.682], [2.375, 9.879, 23.267], [7.948, 3.904, 20.84], [8.384, 8.119, 20.603], [9.456, 2.773, 21.639], [0.018, 1.257, 18.107], [4.994, 8.31, 22.364], [5.843, 6.149, 23.06], [2.78, 4.482, 21.036], [5.309, 4.547, 21.155], [0.498, 4.564, 18.411], [7.708, 9.683, 22.672], [0.12, 8.52, 21.909], [8.945, 7.106, 15.975], [-0.674, 2.941, 16.928], [4.112, 8.242, 18.493], [7.386, 6.91, 18.909], [6.969, 7.784, 22.234], [6.558, 1.075, 15.5], [8.117, 2.832, 23.192], [0.733, 5.83, 16.048], [0.443, 2.908, 23.244], [0.545, 6.333, 23.123], [0.098, 0.916, 21.704], [3.825, 6.505, 19.406], [0.352, 8.56, 18.368], [8.348, 2.711, 13.07], [7.328, 8.036, 15.541], [9.206, 10.012, 21.111], [2.848, 7.952, 21.161], [-0.924, 10.151, 19.128], [4.462, 4.938, 16.44], [5.132, 0.219, 23.45], [1.29, 3.767, 16.599], [2.27, 7.929, 17.677], [-0.61, 2.442, 19.559], [8.823, 8.023, 17.87], [2.152, 7.556, 15.627], [8.978, 4.073, 18.711], [8.267, 5.522, 17.11], [6.88, 4.475, 22.557], [4.053, 6.896, 16.009], [5.411, 1.1, 21.146], [1.482, 10.304, 18.656], [1.102, 3.535, 10.084], [5.642, 2.914, 23.04], [8.273, 6.208, 22.57], [2.798, 1.102, 21.196], [2.999, 6.19, 23.081], [0.321, 10.177, 14.938], [1.674, 1.298, 22.843], [1.929, 2.127, 17.785], [3.123, 3.895, 15.239], [0.244, 8.346, 16.316], [3.996, 1.293, 15.543], [8.668, 4.552, 12.443], [1.536, 2.455, 13.133], [7.276, 2.835, 18.206], [4.124, -0.049, 17.406], [6.031, 8.19, 17.986], [9.958, 7.732, 12.278], [7.289, 9.941, 16.882], [0.448, 3.952, 14.476], [9.318, 5.977, 14.186], [9.711, 1.915, 10.845], [4.688, 4.657, 13.006], [7.626, 3.083, 15.534], [5.098, 2.924, 16.846], [5.746, 7.173, 14.87], [5.888, 4.762, 14.948]]}, "run_times": ["melt and quench of 2 cells with the learned potential PET-MAD, 64 runs (162 atoms): 2,010 to 5,324 s each on 4 vCPUs (AMD EPYC, Intel Xeon).", "r²SCAN relaxation, 127 runs (162 atoms): 122 to 1,111 s each on 16 vCPUs (AMD EPYC, Intel Xeon).", "HSE06 single point, 4 runs (162 atoms): 418 to 564 s each on 16 vCPUs (AMD EPYC)."]}